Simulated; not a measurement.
{"formula": "Y4MgPd", "space_group": "F-43m", "property": "relaxed structure and formation energy", "method": {"name": "r²SCAN", "program": "dft", "known_error": "On alloys and other crystals with few anions or none in our tests, it missed measured formation enthalpies by 0.05 eV per atom and volumes by 1.5% on average. Its competing phases and elements may have used any of our builds. Put on one zero, their energies agreed within 0.13 meV per atom in nine of ten, but about one magnetic run in fifty ended in another state."}, "notes": ["A learned potential took the relaxation's first steps, and DFT finished it. No distortion of lower symmetry was looked for, except any that an order of spins or orbitals brings, so the crystal may be unstable against one.", "The hull is built from a list of measured and predicted phases of these elements, in the same method. Most of those were relaxed by a learned potential and then loosely by DFT, which in a few left the potential's cell as it was.", "In our tests the cohesive energies of 22 transition metals missed by 0.4 eV per atom on average, and a compound carries its elements' errors in proportion.", "The states at the Fermi level are averaged over about 0.1 eV.", "A label such as Y1 counts that element's sites, in the structure's order.", "The formation energy is relative to hcp Y (ferromagnetic in r²SCAN, unlike the real metal; the moments lower that metal by about 40 meV per Y atom), hcp Mg and fcc Pd (ferromagnetic in r²SCAN, unlike the real metal; the moments lower that metal by about 10 meV per Pd atom).", "Our list of phases has no other structure of this formula, so none was compared.", "The relaxed crystal is itself among the listed phases, one from the Materials Project."], "caution": "Some of these results are doubtful; see the notes after them.", "values": {"formation_energy_eV_per_atom": -0.369, "energy_above_hull_meV_per_atom": 0, "cohesive_energy_eV_per_atom": 4.08, "band_gap_eV": 0.0, "states_at_fermi_level_per_eV_per_atom": 1.03, "unenhanced_sommerfeld_coefficient_mJ_per_K2_per_mol_of_atoms": 2.42, "density_g_per_cm3": 4.82, "volume_Å3_per_atom": 27.93, "magnetic_order": "ferromagnetic", "kind_of_order_is_decided_in_this_method": false, "net_moment_μB_per_formula_unit": 0.61, "dimensions_of_bonding": 3, "is_polar": false, "nearest_neighbours_Å": {"Y–Pd": 2.87, "Mg–Mg": 3.12, "Y–Mg": 3.36}, "neighbours": {"Y1": "3 Pd at 2.87 Å, 3 Mg at 3.48 Å and 6 Y (3 at 3.59 and 3 at 3.70 Å)", "Y2": "2 Mg at 3.36 Å, 2 Pd at 3.59 Å and 10 Y (2 at 3.59, 4 at 3.61 and 4 at 3.69 Å)", "Y3": "2 Pd at 2.88 Å (154° apart), 2 Mg at 3.58 Å and 10 Y (4 at 3.69, 2 at 3.70 and 4 at 3.72 Å)", "Mg": "3 Mg at 3.12 Å and 9 Y (3 at 3.36, 3 at 3.48 and 3 at 3.58 Å) [icosahedron]", "Pd": "9 Y (3 at 2.87, 3 at 2.88 and 3 at 3.59 Å)"}, "lowest_mixture_of_other_formulas": [{"formula": "Y3Pd", "space_group": "Pnma", "share_of_atoms": 0.667, "formation_energy_eV_per_atom": -0.481, "structure_is_from": "the Materials Project"}, {"formula": "YMg", "space_group": "Pm-3m", "share_of_atoms": 0.333, "formation_energy_eV_per_atom": -0.112, "structure_is_by_analogy": true}], "energy_above_that_mixture_meV_per_atom": -11}, "structure": {"cell": {"a": 13.893}, "sites": [["Y", "16e", 0.0996, 0.0996, 0.0996], ["Y", "24f", 0.316, 0, 0], ["Y", "24g", 0.5609, 0.25, 0.25], ["Mg", "16e", 0.3293, 0.3293, 0.3293], ["Pd", "16e", 0.893, 0.893, 0.893]], "relaxed_in": "r²SCAN", "before_relaxation": {"source": "a calculated one from the Materials Project", "space_group": "F-43m", "cell": {"a": 13.885}, "sites": [["Y", "16e", 0.1, 0.1, 0.1], ["Y", "24f", 0.3156, 0, 0], ["Y", "24g", 0.5609, 0.25, 0.25], ["Mg", "16e", 0.3294, 0.3294, 0.3294], ["Pd", "16e", 0.8932, 0.8932, 0.8932]]}}, "notes_on_the_results": {"notes": ["The magnetic order is undecided, since a rougher run with opposed spins, which are slight within the atomic spheres, ended near or below parallel spins and wasn't followed up. DFT often gives a metal weak moments that the real one lacks, so this one's may not be real."]}, "run_times": {"relaxation_and_ground_state": ["The learned potential PET-MAD, first guess at the structure, which DFT may not use (24 atoms): 13 s on 4 vCPUs (AMD EPYC).", "r²SCAN single point, 2 runs (24 atoms): 36 s (4×4×4 k-mesh, light settings) and 55 s (16 k-points, spin-polarised) on 4 vCPUs (Intel Xeon).", "r²SCAN single point, 12 runs (spin-polarised): from 21 s to 2.2 min (both of those: 24 atoms, 4×4×4 k-mesh, light settings) on 16 vCPUs, summing to 9.2 min.", "r²SCAN relaxation, 2 runs (24 atoms, 4×4×4 k-mesh, spin-polarised, 4 steps): 47 to 81 s each on 16 vCPUs (AMD EPYC).", "r²SCAN single point with band energies (24 atoms, 5×5×5 k-mesh, bands at 32 k-points, spin-polarised): 87 s on 16 vCPUs (AMD EPYC).", "Together these used 3.5 vCPU-hours."]}}